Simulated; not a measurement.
{"formula": "Zr8MnGa2", "space_group": "Immm", "property": "relaxed structure and formation energy", "method": {"name": "r²SCAN", "program": "dft", "known_error": "On magnetic metals in our tests, it missed measured formation enthalpies by 0.08 eV per atom and volumes by 2% on average. Its competing phases and elements may have used any of our builds. Put on one zero, their energies agreed within 0.13 meV per atom in nine of ten, but about one magnetic run in fifty ended in another state."}, "notes": ["A learned potential took the relaxation's first steps, and DFT finished it. No distortion of lower symmetry was looked for, except any that an order of spins or orbitals brings, so the crystal may be unstable against one.", "The hull is built from a list of measured and predicted phases of these elements, in the same method. Most of those were relaxed by a learned potential and then loosely by DFT, which in a few left the potential's cell as it was.", "In our tests the cohesive energies of 22 transition metals missed by 0.4 eV per atom on average, and a compound carries its elements' errors in proportion.", "The states at the Fermi level are averaged over about 0.1 eV.", "A label such as Zr1 counts that element's sites, in the structure's order.", "The formation energy is relative to ω-Zr (lower in r²SCAN than its usual form), antiferromagnetic δ-Mn (lower in r²SCAN than its usual form) and α-Ga.", "Our list of phases has no other structure of this formula, so none was compared.", "r²SCAN can give a metal moments that are too large, or that the real one lacks, and can choose the wrong order."], "caution": "Some of these results are doubtful; see the notes after them.", "structure": {"cell": {"a": 4.968, "b": 6.459, "c": 14.024}, "sites": [["Zr", "4g", 0, 0.2585, 0], ["Zr", "4i", 0, 0, 0.1833], ["Zr", "8l", 0, 0.2337, 0.3675], ["Mn", "2b", 0, 0.5, 0.5], ["Ga", "4j", 0.5, 0, 0.3133]], "relaxed_in": "r²SCAN", "before_relaxation": {"source": "a calculated one from the Alexandria database", "space_group": "Immm", "cell": {"a": 4.986, "b": 6.424, "c": 14.092}, "sites": [["Zr", "4g", 0, 0.2564, 0], ["Zr", "4i", 0, 0, 0.1822], ["Zr", "8l", 0, 0.2367, 0.3673], ["Mn", "2b", 0, 0.5, 0.5], ["Ga", "4j", 0.5, 0, 0.313]]}}, "values": {"formation_energy_eV_per_atom": -0.169, "energy_above_hull_meV_per_atom": 143, "cohesive_energy_eV_per_atom": 5.12, "band_gap_eV": 0.0, "states_at_fermi_level_per_eV_per_atom": 0.69, "unenhanced_sommerfeld_coefficient_mJ_per_K2_per_mol_of_atoms": 1.64, "density_g_per_cm3": 6.82, "volume_Å3_per_atom": 20.45, "magnetic_order": "antiferromagnetic", "kind_of_order_is_decided_in_this_method": true, "net_moment_μB_per_formula_unit": 0.0, "dimensions_of_bonding": 3, "is_polar": false, "nearest_neighbours_Å": {"Zr–Mn": 2.53, "Zr–Zr": 2.99, "Zr–Ga": 3.0}, "neighbours": {"Zr1": "2 Mn at 2.99 Å, 2 Ga at 3.05 Å and 8 Zr at 3.07 to 3.34 Å", "Zr2": "8 Zr (2 at 2.99, 2 at 3.07 and 4 at 3.10 Å) and 4 Ga (2 at 3.08 and 2 at 3.23 Å)", "Zr3": "1 Mn at 2.53 Å, 8 Zr at 2.99 to 3.72 Å and 3 Ga (2 at 3.00 and 1 at 3.06 Å)", "Mn": "8 Zr (4 at 2.53 and 4 at 2.99 Å) [distorted cube]", "Ga": "12 Zr at 3.00 to 3.23 Å [anticuboctahedron]"}, "lowest_mixture_of_other_formulas": [{"formula": "Zr2Ga", "space_group": "I4/mcm", "share_of_atoms": 0.545, "formation_energy_eV_per_atom": -0.53, "structure_is_from": "the Materials Project"}, {"formula": "Zr", "share_of_atoms": 0.318}, {"formula": "ZrMn2", "space_group": "P6_3/mmc", "share_of_atoms": 0.136, "formation_energy_eV_per_atom": -0.171, "structure_is_from": "the Materials Project"}], "energy_above_that_mixture_meV_per_atom": 143}, "notes_on_the_results": {"notes": ["In its magnetic order, a distortion shifts atoms by up to 0.05 Å, which is averaged out in the structure that is given."]}, "run_times": {"relaxation_and_ground_state": ["The learned potential PET-OMat, first guess at the structure, which DFT may not use (11 atoms): 11 s on 4 vCPUs (Intel Xeon).", "r²SCAN single point, 29 runs (11 atoms): from 16 s (144 k-points, light settings) to 82 s (144 k-points, spin-polarised, light settings) on 4 vCPUs (AMD EPYC), summing to 23 min.", "r²SCAN single point, 55 runs: from 10 s (22 atoms, 72 k-points, spin-polarised, light settings) to 56 s (22 atoms, 240 k-points, spin-polarised) on 16 vCPUs (AMD EPYC), summing to 22 min.", "r²SCAN relaxation, 4 runs: from 11 s (11 atoms, 200 k-points, 5 steps) to 97 s (22 atoms, 120 k-points, spin-polarised, 7 steps) on 16 vCPUs (AMD EPYC), summing to 3.0 min.", "r²SCAN single point (11 atoms, 144 k-points, spin-polarised, light settings): 71 s on 4 vCPUs (AMD EPYC).", "r²SCAN single point with band energies (22 atoms, 240 k-points, bands at 178 k-points, spin-polarised): 1.7 min on 16 vCPUs (AMD EPYC).", "Together these used 8.9 vCPU-hours."]}}